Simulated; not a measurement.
{"formula": "Ba2VH6", "space_group": "Fm-3m", "property": "Bader charges", "method": {"name": "r²SCAN, with Bader's analysis of the density", "program": "our DFT code", "known_error": "In our tests on over 100 crystals, our DFT code's and VASP's mean charges of an element differed by 0.01 e in the median, and by about 0.3 e at most, in perchlorates, where our DFT code's match a calculation with all the electrons."}, "notes": ["A Bader charge is not an oxidation state: in a salt it's usually smaller, and in an alloy it also counts how the atoms share the space.", "Our own script averages the atoms' charges, and gives any maximum of the density on a bond between two like atoms of a non-metal or metalloid to those atoms.", "The remaining notes are on the crystal's structure and ground state.", "r²SCAN can choose the wrong magnetic order, or give one to a crystal that really has none."], "caution": "The crystal's structure or ground state is in some doubt; see the notes after the results.", "structure": {"cell": {"a": 8.101}, "sites": [["Ba", "8c", 0.25, 0.25, 0.25], ["V", "4a", 0, 0, 0], ["H", "24e", 0.2277, 0, 0]], "relaxed_in": "r²SCAN", "starting_structure": "a calculated one, made by putting other elements into a structure from the Materials Project or the Crystallography Open Database and relaxing it with the learned potential PET-OMat"}, "values": {"mean_charges_e": {"Ba": 1.44, "V": 1.15, "H": -0.67}, "mean_basin_volumes_Å3": {"Ba": 26.4, "V": 11.7, "H": 11.4}}, "ground_state": {"method": "r²SCAN", "program": "our DFT code", "energy_above_hull_meV_per_atom": 0, "magnetic_order": "antiferromagnetic"}, "notes_on_the_results": {"notes": ["The remaining notes are on the crystal's structure and ground state.", "Without a U, the gap in r²SCAN of a compound with moments on an open d shell can be several times too narrow."]}, "run_times": {"this_property": ["Our DFT code, r²SCAN single point with Bader charges (18 atoms, 216 k-points, spin-polarised): 16 s on 16 vCPUs (Intel Xeon)."]}}